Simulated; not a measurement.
{"formula": "ZnGeAs2", "space_group": "I-42d", "property": "sound speeds, the Debye temperature, and rough estimates of the thermal conductivity", "method": {"name": "Christoffel's equation for sound, starting from the crystal as relaxed in LAK", "program": "VASP 6.6.1", "in_general": "The elastic constants, from strained cells in the ground state's own method, give the speeds and the Debye temperature. Cahill's model gives the conductivity of a glass, and Slack's formula a rough one for the crystal, with no scattering calculated and the anharmonicity guessed from Poisson's ratio. In our test on 51 measured crystals, with r²SCAN's elastic constants, Slack's was typically off by a factor of 2.6, either way. The ground state's own program gives the stresses. Our own scripts fit the elastic constants to them, and apply the published formulas."}, "values": {"longitudinal_sound_speed_of_a_polycrystal_in_km/s": null, "shear_sound_speed_of_a_polycrystal_in_km/s": null, "Debye_mean_of_the_sound_speeds_in_km/s": null, "highest_sound_speed_in_any_direction_in_km/s": null, "lowest_sound_speed_in_any_direction_in_km/s": null, "acoustic_impedance_of_a_polycrystal_in_MRayl": null, "Debye_temperature_from_the_elastic_constants_in_K": null, "least_lattice_thermal_conductivity_at_300_K_by_Cahill's_model_in_W/(m_K)": null, "lattice_thermal_conductivity_at_300_K_by_Slack's_formula_in_W/(m_K)": null}, "structure": {"cell": {"a": 5.774, "c": 11.409}, "sites": [["Zn", "4a", 0, 0, 0], ["Ge", "4b", 0, 0, 0.5], ["As", "8d", 0.2522, 0.25, 0.125]], "relaxed_in": "LAK", "starting_structure": "a measured one from the Crystallography Open Database"}, "notes_on_the_results": {"notes": ["Sound, from the elastic constants by VASP's LAK: not settled. Two cells with opposite strains lie on average 0.06 meV per atom lower than they would if their stress were linear in the strain, so the stresses give no reliable elastic constants. That happens where the atoms are about to shift off their places, and any strain of that kind tips them."]}, "run_times": {"this_calculation": ["The learned potential PET-OMat, finite-difference Hessian to precondition DFT's relaxation, 5 runs (8 atoms): 8 to 9 s each on 4 vCPUs (Intel Xeon), summing to 44 s.", "VASP, LAK relaxation in a fixed cell for the elastic constants, 5 runs (8 atoms, 245 k-points): from 84 s (1 step) to 20 min (12 steps) on 16 vCPUs, summing to 54 min.", "Together these used 14 vCPU-hours."]}}